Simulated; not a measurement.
{"formula": "Bi2S3", "space_group": "Pnma", "property": "shifts of the vibrations at Γ with pressure", "method": {"name": "harmonic modes at Γ, from force constants by displacements in r²SCAN+rVV10, in cells with 2% less and more volume, with the shape and atoms relaxed", "program": "Our DFT code, with our own scripts for the modes and their slopes", "known_error": "In our tests on 14 insulators without moments, half of 62 measured slopes, all under 10 cm⁻¹ per GPa, were met within 0.4, and nine in ten within 1.1."}, "notes": ["A Grüneisen parameter is −d ln ν/d ln V, and a slope is that times the frequency over the bulk modulus, both at zero pressure and 0 K.", "Under 50 cm⁻¹ neither a Grüneisen parameter nor a slope counts as a value, since a small error in the forces can change them much.", "In our tests, two codes' Grüneisen parameters differed by up to 0.15 for lines above 170 cm⁻¹, and mostly by up to 0.4 for those from 90 to 150, and none under 90 was compared. For a line near 90 cm⁻¹ that pressure softens fast, they were −5.9 and −4.4.", "Polar modes are taken at their transverse frequencies.", "The vibrations are calculated without spin–orbit coupling, which can shift them with such heavy atoms.", "The remaining notes are on the crystal's structure and ground state.", "Without spin–orbit coupling, the gap in r²SCAN+rVV10 of a compound of Pb, Bi or Po can be far wider than the real one, as it is in PbTe and Bi₂Te₃.", "With spin–orbit coupling a gap in r²SCAN+rVV10 is usually too narrow, so it needn't be nearer the real one than the gap without."], "caution": "Some of these results are doubtful; see the notes after them.", "structure": {"cell": {"a": 11.361, "b": 3.987, "c": 11.076}, "sites": [["Bi", "4c", 0.0133, 0.25, 0.1743], ["Bi", "4c", 0.3393, 0.25, 0.9672], ["S", "4c", 0.0491, 0.25, 0.6286], ["S", "4c", 0.2141, 0.25, 0.3067], ["S", "4c", 0.3784, 0.25, 0.5572]], "relaxed_in": "r²SCAN+rVV10", "starting_structure": "a measured one from the Crystallography Open Database"}, "values": {"highest_mode_slope_cm-1_per_GPa": 1.9, "highest_mode_gruneisen_parameter": 0.21, "least_gruneisen_parameter_of_modes_from_50_cm-1": -0.35, "modes": [{"frequency_cm-1": 19, "symmetry": "Au", "allowed_in": "neither Raman nor infrared", "gruneisen_parameter": null, "slope_cm-1_per_GPa": null, "kinetic_energy_and_motion": "Bi 86%"}, {"frequency_cm-1": 29, "symmetry": "B3u", "allowed_in": "infrared", "gruneisen_parameter": null, "slope_cm-1_per_GPa": null, "kinetic_energy_and_motion": "Bi 93%"}, {"frequency_cm-1": 33, "symmetry": "B1g", "allowed_in": "Raman", "gruneisen_parameter": null, "slope_cm-1_per_GPa": null, "kinetic_energy_and_motion": "Bi 98%"}, {"frequency_cm-1": 34, "symmetry": "B2g", "allowed_in": "Raman", "gruneisen_parameter": null, "slope_cm-1_per_GPa": null, "kinetic_energy_and_motion": "Bi 94%"}, {"frequency_cm-1": 36, "symmetry": "B3g", "allowed_in": "Raman", "gruneisen_parameter": null, "slope_cm-1_per_GPa": null, "kinetic_energy_and_motion": "Bi 97%"}, {"frequency_cm-1": 42, "symmetry": "Ag", "allowed_in": "Raman", "gruneisen_parameter": null, "slope_cm-1_per_GPa": null, "kinetic_energy_and_motion": "Bi 96%"}, {"frequency_cm-1": 45, "symmetry": "B1u", "allowed_in": "infrared", "gruneisen_parameter": null, "slope_cm-1_per_GPa": null, "kinetic_energy_and_motion": "Bi 90%"}, {"frequency_cm-1": 46, "symmetry": "B2u", "allowed_in": "infrared", "gruneisen_parameter": null, "slope_cm-1_per_GPa": null, "kinetic_energy_and_motion": "Bi 95%"}, {"frequency_cm-1": 46, "symmetry": "Au", "allowed_in": "neither Raman nor infrared", "gruneisen_parameter": null, "slope_cm-1_per_GPa": null, "kinetic_energy_and_motion": "Bi 95%"}, {"frequency_cm-1": 51, "symmetry": "B1g", "allowed_in": "Raman", "gruneisen_parameter": 1.5, "slope_cm-1_per_GPa": 2.2, "kinetic_energy_and_motion": "Bi 96%"}, {"frequency_cm-1": 52, "symmetry": "B3g", "allowed_in": "Raman", "gruneisen_parameter": 1.6, "slope_cm-1_per_GPa": 2.4, "kinetic_energy_and_motion": "Bi 96%"}, {"frequency_cm-1": 56, "symmetry": "B1u", "allowed_in": "infrared", "gruneisen_parameter": 4.2, "slope_cm-1_per_GPa": 7.0, "kinetic_energy_and_motion": "Bi 82%, S 18%"}, {"frequency_cm-1": 59, "symmetry": "Ag", "allowed_in": "Raman", "gruneisen_parameter": -0.2, "slope_cm-1_per_GPa": -0.4, "kinetic_energy_and_motion": "Bi 93%"}, {"frequency_cm-1": 61, "symmetry": "B3u", "allowed_in": "infrared", "gruneisen_parameter": 2.5, "slope_cm-1_per_GPa": 4.5, "kinetic_energy_and_motion": "Bi 87%"}, {"frequency_cm-1": 75, "symmetry": "Ag", "allowed_in": "Raman", "gruneisen_parameter": 0.0, "slope_cm-1_per_GPa": -0.1, "kinetic_energy_and_motion": "Bi 92%"}, {"frequency_cm-1": 78, "symmetry": "B3u", "allowed_in": "infrared", "gruneisen_parameter": 1.8, "slope_cm-1_per_GPa": 4.2, "kinetic_energy_and_motion": "Bi 79%, S 21%"}, {"frequency_cm-1": 79, "symmetry": "B1u", "allowed_in": "infrared", "gruneisen_parameter": 1.7, "slope_cm-1_per_GPa": 4.0, "kinetic_energy_and_motion": "Bi 75%, S 25%"}, {"frequency_cm-1": 84, "symmetry": "B2g", "allowed_in": "Raman", "gruneisen_parameter": 2.4, "slope_cm-1_per_GPa": 6.0, "kinetic_energy_and_motion": "Bi 88%"}, {"frequency_cm-1": 88, "symmetry": "B2g", "allowed_in": "Raman", "gruneisen_parameter": 0.7, "slope_cm-1_per_GPa": 1.9, "kinetic_energy_and_motion": "Bi 93%"}, {"frequency_cm-1": 100, "symmetry": "B2g", "allowed_in": "Raman", "gruneisen_parameter": 0.8, "slope_cm-1_per_GPa": 2.4, "kinetic_energy_and_motion": "Bi 94%"}, {"frequency_cm-1": 105, "symmetry": "B2u", "allowed_in": "infrared", "gruneisen_parameter": 1.6, "slope_cm-1_per_GPa": 5.0, "kinetic_energy_and_motion": "S 81%, Bi 19%; stretches Bi–S"}, {"frequency_cm-1": 107, "symmetry": "Ag", "allowed_in": "Raman", "gruneisen_parameter": 1.2, "slope_cm-1_per_GPa": 3.7, "kinetic_energy_and_motion": "Bi 91%"}, {"frequency_cm-1": 116, "symmetry": "B1u", "allowed_in": "infrared", "gruneisen_parameter": 0.9, "slope_cm-1_per_GPa": 3.0, "kinetic_energy_and_motion": "S 69%, Bi 31%"}, {"frequency_cm-1": 120, "symmetry": "Au", "allowed_in": "neither Raman nor infrared", "gruneisen_parameter": 2.1, "slope_cm-1_per_GPa": 7.3, "kinetic_energy_and_motion": "S 87%; stretches Bi–S"}, {"frequency_cm-1": 133, "symmetry": "B3u", "allowed_in": "infrared", "gruneisen_parameter": 1.7, "slope_cm-1_per_GPa": 6.7, "kinetic_energy_and_motion": "S 85%; stretches Bi–S"}, {"frequency_cm-1": 173, "symmetry": "B1g", "allowed_in": "Raman", "gruneisen_parameter": 0.73, "slope_cm-1_per_GPa": 3.7, "kinetic_energy_and_motion": "S 99%; stretches Bi–S"}, {"frequency_cm-1": 179, "symmetry": "Ag", "allowed_in": "Raman", "gruneisen_parameter": 1.42, "slope_cm-1_per_GPa": 7.5, "kinetic_energy_and_motion": "S 98%; stretches Bi–S"}, {"frequency_cm-1": 181, "symmetry": "B2g", "allowed_in": "Raman", "gruneisen_parameter": 1.56, "slope_cm-1_per_GPa": 8.4, "kinetic_energy_and_motion": "S 96%; stretches Bi–S"}, {"frequency_cm-1": 182, "symmetry": "B3g", "allowed_in": "Raman", "gruneisen_parameter": 0.95, "slope_cm-1_per_GPa": 5.1, "kinetic_energy_and_motion": "S 99%; stretches Bi–S"}, {"frequency_cm-1": 190, "symmetry": "B1u", "allowed_in": "infrared", "gruneisen_parameter": 0.43, "slope_cm-1_per_GPa": 2.4, "kinetic_energy_and_motion": "S 89%; stretches Bi–S"}, {"frequency_cm-1": 190, "symmetry": "B3u", "allowed_in": "infrared", "gruneisen_parameter": -0.05, "slope_cm-1_per_GPa": -0.3, "kinetic_energy_and_motion": "S 82%, Bi 18%; stretches Bi–S"}, {"frequency_cm-1": 192, "symmetry": "B2g", "allowed_in": "Raman", "gruneisen_parameter": 1.36, "slope_cm-1_per_GPa": 7.8, "kinetic_energy_and_motion": "S 96%; stretches Bi–S"}, {"frequency_cm-1": 193, "symmetry": "Ag", "allowed_in": "Raman", "gruneisen_parameter": 0.97, "slope_cm-1_per_GPa": 5.5, "kinetic_energy_and_motion": "S 95%; stretches Bi–S"}, {"frequency_cm-1": 200, "symmetry": "B3g", "allowed_in": "Raman", "gruneisen_parameter": 0.26, "slope_cm-1_per_GPa": 1.5, "kinetic_energy_and_motion": "S 96%; stretches Bi–S"}, {"frequency_cm-1": 205, "symmetry": "B1g", "allowed_in": "Raman", "gruneisen_parameter": 0.36, "slope_cm-1_per_GPa": 2.2, "kinetic_energy_and_motion": "S 96%; stretches Bi–S"}, {"frequency_cm-1": 205, "symmetry": "Au", "allowed_in": "neither Raman nor infrared", "gruneisen_parameter": 0.41, "slope_cm-1_per_GPa": 2.5, "kinetic_energy_and_motion": "S 96%; stretches Bi–S"}, {"frequency_cm-1": 210, "symmetry": "B2u", "allowed_in": "infrared", "gruneisen_parameter": 0.4, "slope_cm-1_per_GPa": 2.5, "kinetic_energy_and_motion": "S 96%; stretches Bi–S"}, {"frequency_cm-1": 217, "symmetry": "Au", "allowed_in": "neither Raman nor infrared", "gruneisen_parameter": 0.46, "slope_cm-1_per_GPa": 3.0, "kinetic_energy_and_motion": "S 99%; stretches Bi–S"}, {"frequency_cm-1": 217, "symmetry": "B2u", "allowed_in": "infrared", "gruneisen_parameter": 0.57, "slope_cm-1_per_GPa": 3.7, "kinetic_energy_and_motion": "S 99%; stretches Bi–S"}, {"frequency_cm-1": 222, "symmetry": "B3u", "allowed_in": "infrared", "gruneisen_parameter": -0.33, "slope_cm-1_per_GPa": -2.2, "kinetic_energy_and_motion": "S 92%"}, {"frequency_cm-1": 222, "symmetry": "B1u", "allowed_in": "infrared", "gruneisen_parameter": -0.12, "slope_cm-1_per_GPa": -0.8, "kinetic_energy_and_motion": "S 90%; stretches Bi–S"}, {"frequency_cm-1": 226, "symmetry": "Ag", "allowed_in": "Raman", "gruneisen_parameter": -0.35, "slope_cm-1_per_GPa": -2.4, "kinetic_energy_and_motion": "S 96%; stretches Bi–S"}, {"frequency_cm-1": 230, "symmetry": "B1g", "allowed_in": "Raman", "gruneisen_parameter": 0.63, "slope_cm-1_per_GPa": 4.3, "kinetic_energy_and_motion": "S 99%; stretches Bi–S"}, {"frequency_cm-1": 231, "symmetry": "B3g", "allowed_in": "Raman", "gruneisen_parameter": 0.64, "slope_cm-1_per_GPa": 4.4, "kinetic_energy_and_motion": "S 98%; stretches Bi–S"}, {"frequency_cm-1": 242, "symmetry": "B3u", "allowed_in": "infrared", "gruneisen_parameter": 0.1, "slope_cm-1_per_GPa": 0.7, "kinetic_energy_and_motion": "S 98%; stretches Bi–S"}, {"frequency_cm-1": 244, "symmetry": "B1u", "allowed_in": "infrared", "gruneisen_parameter": 0.5, "slope_cm-1_per_GPa": 3.6, "kinetic_energy_and_motion": "S 94%; stretches Bi–S"}, {"frequency_cm-1": 244, "symmetry": "B2g", "allowed_in": "Raman", "gruneisen_parameter": 0.23, "slope_cm-1_per_GPa": 1.7, "kinetic_energy_and_motion": "S 95%"}, {"frequency_cm-1": 246, "symmetry": "Ag", "allowed_in": "Raman", "gruneisen_parameter": 0.24, "slope_cm-1_per_GPa": 1.7, "kinetic_energy_and_motion": "S 91%"}, {"frequency_cm-1": 261, "symmetry": "B2g", "allowed_in": "Raman", "gruneisen_parameter": 0.2, "slope_cm-1_per_GPa": 1.6, "kinetic_energy_and_motion": "S 95%; stretches Bi–S"}, {"frequency_cm-1": 267, "symmetry": "Ag", "allowed_in": "Raman", "gruneisen_parameter": -0.1, "slope_cm-1_per_GPa": -0.8, "kinetic_energy_and_motion": "S 96%; stretches Bi–S"}, {"frequency_cm-1": 272, "symmetry": "B2g", "allowed_in": "Raman", "gruneisen_parameter": -0.01, "slope_cm-1_per_GPa": 0.0, "kinetic_energy_and_motion": "S 92%; stretches Bi–S"}, {"frequency_cm-1": 273, "symmetry": "B1u", "allowed_in": "infrared", "gruneisen_parameter": 0.09, "slope_cm-1_per_GPa": 0.7, "kinetic_energy_and_motion": "S 95%; stretches Bi–S"}, {"frequency_cm-1": 280, "symmetry": "Ag", "allowed_in": "Raman", "gruneisen_parameter": 0.26, "slope_cm-1_per_GPa": 2.2, "kinetic_energy_and_motion": "S 95%; stretches Bi–S"}, {"frequency_cm-1": 281, "symmetry": "B3u", "allowed_in": "infrared", "gruneisen_parameter": 0.19, "slope_cm-1_per_GPa": 1.6, "kinetic_energy_and_motion": "S 89%; stretches Bi–S"}, {"frequency_cm-1": 287, "symmetry": "B2g", "allowed_in": "Raman", "gruneisen_parameter": 0.32, "slope_cm-1_per_GPa": 2.8, "kinetic_energy_and_motion": "S 94%; stretches Bi–S"}, {"frequency_cm-1": 289, "symmetry": "B3u", "allowed_in": "infrared", "gruneisen_parameter": 0.17, "slope_cm-1_per_GPa": 1.4, "kinetic_energy_and_motion": "S 93%; stretches Bi–S"}, {"frequency_cm-1": 305, "symmetry": "B1u", "allowed_in": "infrared", "gruneisen_parameter": 0.21, "slope_cm-1_per_GPa": 1.9, "kinetic_energy_and_motion": "S 91%; stretches Bi–S"}], "bulk_modulus_GPa": 34, "percent_change_of_axes_for_1_percent_of_volume": {"a": 0.59, "b": 0.13, "c": 0.28}}, "measured": ["Measured: bulk modulus 38.9 GPa (powder, pressure-volume equation of state).", "Measured: bulk modulus 36.6 GPa (pressure-volume equation of state)."], "ground_state": {"method": "r²SCAN+rVV10", "program": "our DFT code", "energy_above_hull_meV_per_atom": 0, "magnetic_order": "none"}, "notes_on_the_results": {"notes": ["The lowest frequency is too near zero to tell whether the crystal would distort, since for such a vibration a real one under 20 cm⁻¹ can't be told from an imaginary one.", "A separate calculation of its harmonic spectrum, by frozen waves, found no imaginary mode at its own wavevectors.", "The remaining notes are on the crystal's structure and ground state.", "Only estimates put some other structures of this formula higher, so one may still be lower. They rest partly on a stored DFT result in ABINIT's r²SCAN, shifted by a fit to the scale of our DFT code's r²SCAN+rVV10, and partly on a structure that a learned potential relaxed, and DFT didn't."]}, "run_times": {"this_property": ["Our DFT code, r²SCAN+rVV10 relaxation in a fixed cell, 8 runs (20 atoms, 90 k-points): from 18 s (3 steps) to 33 s (6 steps) on 16 vCPUs (AMD EPYC), summing to 3.2 min.", "Our DFT code, r²SCAN+rVV10 finite-difference Γ-point phonons with their ground state, 3 runs (20 atoms, 32 k-points): 1.9 to 2.1 min each on 16 vCPUs (AMD EPYC), summing to 6.0 min.", "Together these used 2.4 vCPU-hours."]}}